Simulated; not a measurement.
{"formula": "TiNb2Pd", "space_group": "P4mm", "property": "optical response and colour of a metal", "method": {"name": "r²SCAN", "program": "dft", "known_error": "In our tests on 21 metals, its reflectance near 633 nm missed the measured one by 4 percentage points in the median, but by 19 to 28 in copper, TiN and AuAl₂, and in an earlier test by 38 in VN."}, "notes": ["The spectrum is that of independent particles, without local fields or spin–orbit coupling. The free electrons' damping isn't calculated, but taken as 0.1 eV. The transitions between bands are smeared by 0.1 eV, and their lifetimes, which would smooth peaks and dips, are left out.", "A reflectance is a flat surface's at normal incidence, and the colour is that of its mirror reflection in daylight. They and ε are means over polarisations. The film is free-standing and has that mean ε, and the sunlight is AM1.5G. The sphere is far smaller than the wavelength, and a value for a range is a mean over photon energy. The dip is the lowest clear local minimum from 390 to 750 nm, and its place is only rough.", "The lowest plasmon is taken as the first energy at which ε₁ rises through zero with an ε₂ under 2, or under 5 if that zero is sharp. The strongest peak of energy loss can lie far higher. Over 8 eV ε₁ often grazes zero, so the plasmon can be many eV wide, and another zero could have counted. Its energy hasn't been tested against measurement."], "structure": {"cell": {"a": 3.263, "c": 6.34}, "sites": [["Ti", "1a", 0, 0, 0], ["Nb", "1a", 0, 0, 0.4898], ["Nb", "1b", 0.5, 0.5, 0.2459], ["Pd", "1b", 0.5, 0.5, 0.7535]], "relaxed_in": "r²SCAN", "starting_structure": "a calculated one from the Alexandria database"}, "values": {"unscreened_plasma_energy_of_free_electrons_eV": 4.45, "least_unscreened_plasma_energy_over_polarisations_eV": 3.47, "polarisation_of_plasmon_and_onset": "across c", "lowest_plasmon_eV": 11.78, "interband_onset_eV": null, "reflectance_percent": {"450 nm": 55, "550 nm": 64, "633 nm": 67, "650 nm": 67}, "permittivity_at_633_nm": {"ε1": -11, "ε2": 30}, "dip_in_reflectance": {"wavelength_nm": 400, "reflectance_percent": 49}, "interband_ε2": {"0.5 eV": 79, "0.75 eV": 84, "1 eV": 62, "1.25 eV": 44, "1.5 eV": 40, "2 eV": 29, "3 eV": 15, "5 eV": 12}, "plasmonic_quality_−ε1/ε2_at_633_nm": 0.36, "colour_CIELAB": {"L*": 84, "a*": 0, "b*": 7, "C*": 7}, "sunlight_absorbed_by_an_opaque_piece_percent": 34, "daylight_through_a_10_nm_film_percent": 18, "width_of_hyperbolic_range_eV": 0.0, "absorption_of_a_small_sphere_in_water_um2_per_um3": {"400 to 700 nm": 13, "700 to 1350 nm": 3.2}, "mean_interband_ε2_from_800_to_2500_nm": 62}, "ground_state": {"method": "r²SCAN", "program": "dft", "energy_above_hull_meV_per_atom": 63, "magnetic_order": "none"}, "notes_on_the_results": {"notes": ["The free electrons' plasma energy is 4.45 eV (4.9 across c and 3.5 along c). The plasmon is given for light polarised across c, where the crystal conducts best. That polarisation's ε₁ first rises through zero at 3.16 eV, but with an ε₂ of 15 that is too damped to count as a plasmon. The lowest zero that is sharp, or has little loss, is the plasmon at 11.78 eV.", "For light polarised across c, the ε₂ of the transitions between bands is already over 1 at 0.3 eV, the lowest energy that is looked at, so no onset is given. A clear window, in which it stays under 1 just above the plasmon, is looked for only where the plasmon lies under 5 eV.", "At 633 nm, depending on the polarisation, it reflects 68% across c and 64% along c, a contrast of 4 points.", "The absorption of a small sphere of it in water has no strong, clear peak between 0.5 and 5 eV, but rises to 42 μm² per μm³ by 5 eV. The sphere's plasmon needs ε₁ near −3.5 and a small ε₂.", "From 0.48 eV to 0.91 eV, ε₁ is negative for one polarisation and positive for another, and that is the widest of several such stretches. But to count as hyperbolic it has to be larger in size than ε₂ in both, and no such range is 0.05 eV wide. Within that stretch it comes nearest at 0.80 eV, where ε is −8.7 + 97i across c and 6.1 + 75i along c."]}, "run_times": {"this_property": ["r²SCAN single point with independent-particle optics (4 atoms, 968 k-points, 484-point k-mesh for the optics, 71 bands, k·p interpolation between the k-points): 76 s on 4 vCPUs (Intel Xeon)."]}}